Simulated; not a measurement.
{"formula": "Ba2Sn8Sb", "space_group": "P-1", "property": "Bader charges", "method": {"name": "r²SCAN, with Bader's analysis of the density", "program": "our DFT code", "known_error": "In our tests on over 100 crystals, our DFT code's and VASP's mean charges of an element differed by 0.01 e in the median, and by about 0.3 e at most, in perchlorates, where our DFT code's match a calculation with all the electrons."}, "notes": ["Sites are numbered by element in the order of the structure's list, and are given only where an element's atoms differ by 0.05 e or more.", "A Bader charge is not an oxidation state: in a salt it's usually smaller, and in an alloy it also counts how the atoms share the space.", "Our own script averages the atoms' charges, and gives any maximum of the density on a bond between two like atoms of a non-metal or metalloid to those atoms.", "Electrons between the atoms, as in an electride, count as an atom's unless the density has a maximum there.", "The values leave out spin–orbit coupling.", "The remaining notes are on the crystal's structure and ground state.", "r²SCAN puts grey tin, the reference for Sn, about 0.1 eV per atom too far below white tin, the metal (against the real difference in Mehl et al., arXiv:2010.07168). So a metal's formation energy can be about 0.1 eV too high for each Sn atom, as our fit to measured intermetallics also finds, with a wide scatter. That changes its energy above the hull only where elemental Sn is a competing phase."], "structure": {"cell": {"a": 6.699, "b": 6.782, "c": 9.092, "alpha": 70.36, "beta": 76.94, "gamma": 61.7}, "sites": [["Ba", "2i", 0.2473, 0.5699, 0.3457], ["Sn", "2i", 0.0133, 0.738, 0.7642], ["Sn", "2i", 0.2815, 0.9751, 0.5058], ["Sn", "2i", 0.3251, 0.2104, 0.7626], ["Sn", "2i", 0.4493, 0.292, 0.0292], ["Sb", "1a", 0, 0, 0]], "relaxed_in": "r²SCAN", "starting_structure": "a calculated one from the Alexandria database"}, "values": {"mean_charges_e": {"Ba": 1.19, "Sn": -0.24, "Sb": -0.45}, "charges_of_unlike_sites_e": {"Sn1": -0.09, "Sn2": -0.49, "Sn3": -0.23, "Sn4": -0.15}, "mean_basin_volumes_Å3": {"Ba": 28.1, "Sn": 31.5, "Sb": 33.5}}, "ground_state": {"method": "r²SCAN", "program": "our DFT code", "energy_above_hull_meV_per_atom": 123, "magnetic_order": "none"}, "run_times": {"this_property": ["Our DFT code, r²SCAN single point with Bader charges (11 atoms, 280 k-points): 22 s on 16 vCPUs (AMD EPYC)."]}}